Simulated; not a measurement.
{"formula": "Rb2Cd2SeS2", "space_group": "C2/m", "property": "effective masses", "method": {"name": "r²SCAN+rVV10 without spin–orbit coupling or phonons, as the bare bands' conductivity masses, averaged over each edge's carriers at 300 K", "program": "The DFT code and BoltzTraP2 26.3.1", "known_error": "In our tests against HSE06 with spin–orbit coupling, r²SCAN's mean masses were 8% off for the electrons of 12 semiconductors and 13% off for the holes of nine, which were mostly too light."}, "notes": ["A carrier's mass is the harmonic mean over directions.", "The distance to the next band is the least at one k-point, among the states within 0.1 eV of the edge.", "Coordinates of k are in the reciprocal axes of the conventional cell.", "The remaining notes are on the crystal's structure and ground state.", "The gap in r²SCAN+rVV10 is typically 20 to 30% too narrow, by our tests."], "structure": {"cell": {"a": 14.371, "b": 4.197, "c": 8.563, "beta": 125.24}, "sites": [["Rb", "4i", 0.446, 0, 0.2413], ["Cd", "4i", 0.2004, 0, 0.3163], ["Se", "2a", 0, 0, 0], ["S", "4i", 0.1757, 0, 0.6026]], "relaxed_in": "r²SCAN+rVV10", "starting_structure": "a calculated one from the Alexandria database"}, "values": {"electron_mass_mₑ": 0.27, "electron_masses_by_direction_mₑ": {"at 25° from [101]": 0.22, "along b": 0.27, "at 8° from [10−1]": 0.36}, "electron_density_of_states_mass_mₑ": 0.27, "effective_density_of_conduction_states_at_300_K_per_cm3": 3.5e+18, "conduction_bottom_at": "Γ", "distance_to_the_next_conduction_band_eV": 1.76, "hole_mass_mₑ": 1.2, "hole_masses_by_direction_mₑ": {"along b": 0.44, "at 3° from a": 6.8, "at 3° from the normal to the ab plane": 49}, "hole_density_of_states_mass_mₑ": 3.2, "effective_density_of_valence_states_at_300_K_per_cm3": 1.5e+20, "valence_top_at": "zone-boundary point k = (0, 0, 0.5)", "distance_to_the_next_valence_band_eV": 0.72}, "ground_state": {"method": "r²SCAN+rVV10", "program": "dft", "energy_above_hull_meV_per_atom": 56, "magnetic_order": "none"}, "run_times": {"this_property": ["r²SCAN+rVV10 single point with band energies, 2 runs (7 atoms, 48 k-points): 8 s (bands at 55 k-points) and 13 s (bands at 72 k-points) on 4 vCPUs (Intel Xeon).", "r²SCAN+rVV10 single point with band energies, 4 runs (7 atoms, 48 k-points): from 6 s to 9 s (both of those: bands at 320 k-points) on 16 vCPUs (Intel Xeon), summing to 32 s.", "BoltzTraP2, band interpolation and Boltzmann transport (7 atoms, 2 bands, 553 irreducible k-points): 32 s on 4 vCPUs (Intel Xeon).", "Together these used 12 vCPU-minutes."]}}